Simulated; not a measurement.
{"formula": "Cu5ZnAl4", "space_group": "P4/mmm", "property": "orbital make-up of the electronic states", "method": {"name": "r²SCAN, with Löwdin's projections of the states", "program": "our DFT code", "known_error": "In our tests on 61 crystals, our DFT code and VASP agreed within 0.05 eV on a centre and 1 point on a share nine times in ten, but another choice of orbitals often changes a share by 10 to 60% of itself, and typically moves a centre by 0.1 eV, or by 0.3 for an early metal's d and 0.7 for a metal's p."}, "notes": ["Our DFT code projects the states on free atoms' orbitals, made orthogonal by Löwdin's method, and our own script averages over energy, so counts and shares are approximate.", "A shell's centre is the mean energy of the middle 80% of its filled states, over all its element's atoms, and its marks are the means around their 10% and 90% points. Its count includes its share of the bonds, so a formally empty shell has one too.", "In our tests against measurement (in arXiv:1505.05245 and arXiv:2007.11150), r²SCAN put the d states of Zn and Cd 1.6 to 3.2 eV too high.", "Energies are from the Fermi level, and states are counted down to −12 eV, or −17 for Zn 3d and Al 3p. A shell may have gaps between its marks, so its centre is a mean and needn't be a level. Weight in a distant band can pull a mark far out, and the centre too.", "Densities of states are of both spins, and are converged to about 5%, except beside narrow peaks and in dips. Those at the Fermi level are averaged over about 0.1 eV, so beside a steep edge they take in its tail."], "caution": "Some of these results are doubtful; see the notes after them.", "structure": {"cell": {"a": 2.959, "c": 14.602}, "sites": [["Cu", "1a", 0, 0, 0], ["Cu", "2g", 0, 0, 0.2013], ["Cu", "2g", 0, 0, 0.4008], ["Zn", "1d", 0.5, 0.5, 0.5], ["Al", "2h", 0.5, 0.5, 0.1009], ["Al", "2h", 0.5, 0.5, 0.3032]], "relaxed_in": "r²SCAN", "starting_structure": "a calculated one from the Alexandria database"}, "values": {"filled_shells": {"Cu 3d": {"electrons_per_atom": 9.7, "centre_eV": -4.45, "lower_mark_eV": -5.7, "upper_mark_eV": -3.3}, "Zn 3d": {"electrons_per_atom": 10.0, "centre_eV": -8.1, "lower_mark_eV": -8.5, "upper_mark_eV": -7.4}, "Al 3p": {"electrons_per_atom": 2.6, "centre_eV": -4.9, "lower_mark_eV": -9.1, "upper_mark_eV": -1.2}}, "states_at_the_fermi_level_per_eV_per_atom": 0.23, "mean_states_per_eV_per_atom_in_ranges_from_the_fermi_level": {"−1.5 to 0 eV": 0.21, "−0.3 to 0 eV": 0.21, "0 to 0.3 eV": 0.23, "0 to 1.5 eV": 0.31}, "shares_at_the_fermi_level_percent": {"Al 3p": 29, "Cu 3d": 12, "the rest": 58}, "states_at_the_fermi_level_per_eV_per_atom_of_its_element": {"Cu 3d": 0.057, "Zn 3d": 0.006, "Al 3p": 0.17}}, "ground_state": {"method": "r²SCAN", "program": "our DFT code", "energy_above_hull_meV_per_atom": 42, "magnetic_order": "none"}, "notes_on_the_results": {"notes": ["Within 1.5 eV of the Fermi level the density of states, per eV and atom and averaged over about 0.1 eV, is highest (0.38) at +0.85 eV. Within 1.5 eV of the Fermi level it is lowest (0.19) at −0.70 eV.", "The rest of the states lies in shells that aren't named, such as most elements' outer s, or in no orbital, as between the atoms. At the Fermi level it is so large that the named shells are a poor description. Most metals' empty p shells aren't projected on, so their neighbours' counts and shares take in part of that weight."]}, "run_times": {"this_property": ["Our DFT code, r²SCAN single point with density of states (10 atoms, 432 k-points, 2,420-point k-mesh for the density of states): 14 s on 16 vCPUs (AMD EPYC)."]}}